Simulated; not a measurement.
{"material": "amorphous SiO₂/largely crystalline HfO₂ with an oxide layer of 50% Sc and 50% Te", "family": "dipole layers between amorphous silica and largely crystalline hafnia", "design": {"dopant": "Sc", "codopant": "Te", "share": 50}, "added_cations_1e14_per_cm2": {"Sc": 3.63, "Te": 3.63}, "method": "Learned potentials made this structure. NEP89 quenched the two films, and PET-MAD relaxed them, and then, with every mass set to 25 u, melted the middle of the stack at 5000 K, held it at 3200 K for 4.5 ps, cooled it to 1400 K in 9 ps and then to 100 K, and relaxed it. r²SCAN at 500 eV (PAW, Γ point, dipole correction) then relaxed it for up to 12 steps, towards 0.12 eV/Å. Atoms tagged 0 stayed where the potentials put them, and those tagged 2 moved as one body. The undoped stacks' and crystalline oxides' values were calculated beforehand in the DFT code, with the same PAW files. A threshold shift is the vacuum step of a blank, which is the same stack with a layer of HfO₂, less this stack's.", "check_against_measurements": "This method missed its check: for six elements, differences between mean shifts were 0.32 V off, where 0.25 was allowed and predicting no change gives 0.44. That supports a large change's direction, and not its size. The other quantities are unchecked. Measured with Sc alone, in other stacks: −0.05 V for a whole film of its oxide, with fixed charge taken out (Adachi et al., ECS Transactions 11(4), 157, 2007). No measured shift was compared for Te.", "limits": "There is no silicon channel, gate metal or fixed charge, and the layer was put at the interface by hand. The potentials have no explicit long-range electrostatics. PET-MAD's energies favour large dipoles more than r²SCAN's do, so it probably exaggerates differences between layers. The slab's free faces can set its gap. The melt's height is fixed by an assumed volume for each oxide, which the added thickness mostly repeats.", "note": "This is one small glass. Its step scatters from glass to glass by 0.6 to 1.2 V, depending on the layer, so only the mean of many is a prediction. A state's shares are as the DFT code divides it among the atoms, and another division would give other shares.", "zero_of_the_shifts": "The blank only adds HfO₂ to HfO₂, which should shift nothing, yet its vacuum step lies 0.26 ± 0.05 V from that of the stack with no layer, for an unknown cause. So the zero of these shifts is unsure by about that much, and those from the blank were mostly more negative than the measured ones.", "threshold_shift_of_all_cells_V": {"mean": -0.511, "standard_error": 0.065, "cells": 126, "mean_from_the_stack_with_no_layer": -0.248}, "r2SCAN": {"vacuum_step_hafnia_less_silica_eV": 0.697, "slab_gap_eV": 2.377, "highest_filled_state_shares": {"O": 0.96, "Si": 0.0, "Hf": 0.04, "Te": 0.0, "Sc": 0.0}, "lowest_empty_state_shares": {"O": 0.45, "Si": 0.01, "Hf": 0.08, "Te": 0.45, "Sc": 0.01}, "threshold_shift_V": -2.337, "largest_force_left_eV_per_angstrom": 0.073, "dopants": {"Sc": {"effective_coordination_number": 4.55, "oxygen_bond_angstrom": 2.041, "share_of_its_oxygens_on_Si": 0.11, "share_of_its_oxygens_on_Hf": 0.84}, "Te": {"effective_coordination_number": 3.02, "oxygen_bond_angstrom": 1.902, "share_of_its_oxygens_on_Si": 0.17, "share_of_its_oxygens_on_Hf": 0.75}}, "Si_O_Si_bridges": 45, "oxygens_on_one_Si": 6, "O_O_bonds": 0}, "HSE06_on_that_structure": {"vacuum_step_hafnia_less_silica_eV": 0.715, "slab_gap_eV": 3.372}, "structure_from_the_learned_potentials": {"cell_angstrom": [10.5, 10.5, 29.0], "elements": "O O Si O Si O Si O O O O Si O Si O O Si O O O O O O Si O O O O Si O O O Si Si Si O O Si O O Si O Si O O Si Si O O Si O Si Si O Si Si O O O O O O O O O O O Si O O Si Si O O Hf Hf O O O Hf Hf O O O O Hf Hf O Hf O Hf Hf O O O O O O O Hf Hf O O O O O O O O O Hf Hf O O O Hf Hf O O Hf O Hf O O O O Hf O Hf Hf O Hf Hf O O O O O Hf O Hf O O O Te Sc O O O O Sc O O O O O O Te Sc Te O Sc O O O Te", "tags": "0000110011101101010100000011000010000101101100111010111101000110010010101112212211121221222121112122111121111221121212222122211122211222121212211111111111111111111111", "positions_angstrom": [[2.664, 7.051, 7.31], [5.564, 3.476, 7.782], [6.219, 0.589, 6.811], [2.446, 10.055, 8.721], [4.787, 1.876, 11.026], [5.927, 1.135, 10.149], [6.163, 3.412, 6.281], [1.375, 8.033, 5.277], [5.938, 0.101, 13.086], [6.88, 6.816, 9.954], [0.61, 1.108, 15.046], [8.824, 4.387, 7.099], [1.734, 3.818, 12.493], [6.191, 1.688, 13.455], [7.292, 1.156, 7.924], [0.541, 5.687, 11.154], [5.41, 6.345, 5.788], [4.186, 7.038, 9.687], [6.736, 7.254, 5.478], [0.158, 10.165, 9.969], [0.376, 8.959, 7.529], [8.032, 5.595, 7.779], [9.531, 3.603, 8.339], [0.558, 3.048, 8.361], [3.46, 4.846, 8.36], [6.916, 9.828, 6.077], [5.195, 2.499, 12.457], [8.242, 2.172, 10.299], [0.179, 8.973, 5.93], [4.008, 6.889, 5.093], [3.392, 2.081, 8.382], [5.607, 4.732, 5.464], [0.664, 4.054, 11.3], [7.649, 8.38, 6.269], [3.836, 6.4, 8.237], [9.908, 4.815, 5.958], [5.872, 1.86, 5.814], [9.445, 9.745, 10.978], [5.21, 6.528, 7.386], [1.293, 7.854, 9.765], [8.276, 2.964, 11.702], [7.77, 8.082, 7.879], [5.48, 7.29, 10.63], [9.491, 6.678, 9.357], [9.162, 8.438, 5.631], [3.307, 0.58, 7.759], [8.002, 6.807, 8.794], [9.36, 10.462, 12.414], [9.788, 3.456, 11.929], [0.934, 4.253, 5.853], [3.918, 0.518, 11.458], [4.21, 3.451, 8.645], [7.418, 0.979, 9.556], [3.945, 8.782, 13.026], [1.071, 9.268, 8.959], [4.828, 9.788, 12.168], [0.987, 2.714, 5.231], [4.385, 3.245, 10.252], [1.383, 4.032, 7.382], [1.86, 5.415, 5.22], [4.829, 0.07, 7.507], [1.036, 3.261, 9.914], [8.107, 10.093, 10.086], [2.594, 0.757, 6.304], [7.766, 3.491, 6.299], [7.696, 2.149, 12.987], [0.278, 0.039, 5.424], [2.464, 6.873, 5.69], [5.398, 6.298, 11.969], [0.528, 1.597, 7.613], [0.058, 7.071, 10.47], [1.073, 1.298, 6.083], [4.935, 2.947, 17.464], [9.725, 8.154, 11.378], [0.557, 5.12, 19.478], [2.65, 8.727, 23.486], [1.179, 8.73, 22.092], [3.222, 0.026, 15.166], [9.15, 8.738, 21.885], [2.652, 1.725, 23.485], [7.904, 0.957, 17.096], [5.506, 0.099, 20.188], [7.548, 2.188, 19.172], [1.504, 10.478, 23.906], [0.831, 8.858, 18.415], [2.651, 5.223, 23.483], [0.067, 3.476, 22.37], [2.578, 1.02, 17.568], [7.904, 5.228, 23.47], [3.949, 6.976, 23.856], [5.314, 6.977, 22.38], [5.632, 8.744, 19.448], [3.948, 10.476, 23.861], [8.649, 10.416, 18.615], [6.28, 4.54, 14.103], [9.316, 7.971, 14.466], [9.15, 1.727, 21.888], [5.175, 6.996, 20.224], [1.182, 5.226, 22.087], [5.312, 10.477, 22.383], [6.09, 4.209, 16.217], [1.362, 9.779, 13.362], [5.92, 0.565, 17.484], [10.464, 6.96, 20.167], [3.896, 8.731, 21.9], [9.032, 7.896, 17.347], [9.112, 5.213, 18.497], [5.118, 3.458, 20.262], [1.837, 6.403, 14.315], [6.426, 8.728, 22.087], [5.315, 3.476, 22.38], [2.322, 9.51, 17.446], [8.476, 0.13, 15.438], [6.428, 1.725, 22.093], [10.442, 0.024, 20.295], [0.069, 6.977, 22.369], [7.573, 6.487, 18.097], [9.201, 6.98, 23.838], [6.758, 10.475, 23.905], [7.903, 8.728, 23.472], [9.154, 5.229, 21.885], [9.333, 4.082, 16.799], [1.504, 3.477, 23.907], [9.199, 10.48, 23.848], [3.9, 1.724, 21.899], [0.023, 3.315, 20.196], [9.416, 1.648, 19.747], [7.693, 2.93, 16.493], [7.906, 1.726, 23.476], [0.066, 10.48, 22.373], [3.948, 3.473, 23.856], [9.867, 9.965, 14.258], [5.65, 1.884, 19.24], [6.428, 5.228, 22.086], [6.759, 3.481, 23.901], [1.506, 6.974, 23.901], [3.308, 8.08, 16.169], [9.199, 3.479, 23.841], [9.644, 8.772, 19.539], [3.9, 5.223, 21.9], [1.708, 4.457, 14.359], [1.182, 1.728, 22.091], [6.76, 6.979, 23.9], [3.818, 8.927, 18.565], [10.218, 7.322, 15.986], [4.299, 5.21, 19.865], [7.63, 8.003, 19.453], [5.965, 5.242, 18.078], [7.375, 4.344, 11.532], [4.644, 5.698, 15.76], [4.413, 1.401, 16.342], [10.444, 4.102, 15.09], [5.741, 2.048, 14.965], [0.83, 8.888, 15.752], [5.918, 7.802, 17.458], [9.826, 2.083, 17.617], [0.812, 4.2, 17.568], [4.264, 6.799, 17.24], [1.279, 2.35, 16.845], [6.989, 5.67, 12.853], [2.65, 2.885, 15.327], [2.559, 8.269, 14.268], [5.571, 8.843, 11.056], [2.476, 5.327, 19.315], [7.847, 5.491, 16.25], [2.154, 0.968, 13.904]]}, "structure_after_r2SCAN": {"cell_angstrom": [10.5, 10.5, 29.0], "elements": "O O Si O Si O Si O O O O Si O Si O O Si O O O O O O Si O O O O Si O O O Si Si Si O O Si O O Si O Si O O Si Si O O Si O Si Si O Si Si O O O O O O O O O O O Si O O Si Si O O Hf Hf O O O Hf Hf O O O O Hf Hf O Hf O Hf Hf O O O O O O O Hf Hf O O O O O O O O O Hf Hf O O O Hf Hf O O Hf O Hf O O O O Hf O Hf Hf O Hf Hf O O O O O Hf O Hf O O O Te Sc O O O O Sc O O O O O O Te Sc Te O Sc O O O Te", "tags": "0000110011101101010100000011000010000101101100111010111101000110010010101112212211121221222121112122111121111221121212222122211122211222121212211111111111111111111111", "positions_angstrom": [[2.664, 7.051, 7.31], [5.564, 3.476, 7.782], [6.219, 0.589, 6.811], [2.446, 10.055, 8.721], [4.837, 1.918, 11.027], [5.919, 1.177, 10.087], [6.163, 3.412, 6.281], [1.375, 8.033, 5.277], [6.122, 0.121, 12.939], [6.893, 6.803, 9.94], [0.77, 1.423, 14.936], [8.824, 4.387, 7.099], [1.821, 4.007, 12.441], [6.329, 1.688, 13.408], [7.292, 1.156, 7.924], [0.493, 5.734, 11.13], [5.41, 6.345, 5.788], [4.194, 7.026, 9.686], [6.736, 7.254, 5.478], [0.152, 10.206, 9.924], [0.376, 8.959, 7.529], [8.032, 5.595, 7.779], [9.531, 3.603, 8.339], [0.558, 3.048, 8.361], [3.46, 4.846, 8.36], [6.916, 9.828, 6.077], [5.325, 2.529, 12.43], [8.219, 2.252, 10.277], [0.179, 8.973, 5.93], [4.008, 6.889, 5.093], [3.392, 2.081, 8.382], [5.607, 4.732, 5.464], [0.718, 4.114, 11.274], [7.649, 8.38, 6.269], [3.836, 6.4, 8.237], [9.908, 4.815, 5.958], [5.872, 1.86, 5.814], [9.454, 9.806, 10.956], [5.21, 6.528, 7.386], [1.297, 7.887, 9.773], [8.35, 3.033, 11.687], [7.77, 8.082, 7.879], [5.5, 7.298, 10.617], [9.513, 6.717, 9.306], [9.162, 8.438, 5.631], [3.307, 0.58, 7.759], [8.012, 6.81, 8.79], [9.446, 10.575, 12.351], [9.89, 3.426, 11.888], [0.934, 4.253, 5.853], [3.981, 0.563, 11.468], [4.21, 3.451, 8.645], [7.426, 1.03, 9.555], [4.11, 8.829, 13.002], [1.067, 9.285, 8.957], [4.94, 9.833, 12.108], [0.987, 2.714, 5.231], [4.384, 3.27, 10.253], [1.383, 4.032, 7.382], [1.86, 5.415, 5.22], [4.829, 0.07, 7.507], [1.081, 3.299, 9.89], [8.108, 10.151, 10.083], [2.594, 0.757, 6.304], [7.766, 3.491, 6.299], [7.816, 2.211, 12.972], [0.278, 0.039, 5.424], [2.464, 6.873, 5.69], [5.449, 6.327, 11.964], [0.528, 1.597, 7.613], [0.039, 7.12, 10.455], [1.073, 1.298, 6.083], [5.118, 3.088, 17.394], [9.69, 8.209, 11.331], [0.756, 5.364, 19.345], [2.978, 8.961, 23.385], [1.507, 8.964, 21.991], [3.423, 0.353, 14.984], [9.478, 8.972, 21.784], [2.98, 1.959, 23.384], [8.14, 1.184, 17.044], [5.791, 0.325, 20.143], [7.82, 2.408, 19.106], [1.832, 10.712, 23.805], [0.949, 8.907, 18.271], [2.979, 5.457, 23.382], [0.395, 3.71, 22.269], [2.739, 1.215, 17.459], [8.232, 5.462, 23.369], [4.277, 7.21, 23.754], [5.642, 7.211, 22.279], [5.814, 8.984, 19.398], [4.276, 10.71, 23.76], [8.922, 10.65, 18.541], [6.31, 4.57, 14.071], [9.61, 8.231, 14.405], [9.478, 1.961, 21.787], [5.44, 7.199, 20.117], [1.51, 5.46, 21.986], [5.64, 10.711, 22.281], [6.214, 4.426, 16.218], [1.54, 10.114, 13.253], [6.18, 0.719, 17.514], [10.696, 7.186, 20.087], [4.224, 8.965, 21.799], [9.097, 8.168, 17.173], [9.282, 5.495, 18.376], [5.433, 3.728, 20.165], [1.958, 6.726, 14.339], [6.754, 8.962, 21.985], [5.643, 3.71, 22.278], [2.464, 9.72, 17.467], [8.655, 0.374, 15.359], [6.756, 1.959, 21.992], [10.745, 0.246, 20.177], [0.397, 7.211, 22.267], [7.728, 6.751, 18.001], [9.529, 7.214, 23.737], [7.086, 10.709, 23.803], [8.231, 8.962, 23.37], [9.482, 5.463, 21.784], [9.457, 4.34, 16.689], [1.832, 3.711, 23.805], [9.527, 10.714, 23.747], [4.228, 1.958, 21.798], [0.313, 3.543, 20.067], [9.696, 1.88, 19.666], [7.819, 3.156, 16.444], [8.234, 1.96, 23.374], [0.394, 10.714, 22.272], [4.276, 3.707, 23.754], [10.064, 10.234, 14.203], [5.921, 2.107, 19.226], [6.756, 5.462, 21.984], [7.087, 3.715, 23.8], [1.834, 7.208, 23.8], [3.498, 8.417, 16.126], [9.527, 3.713, 23.74], [9.828, 8.992, 19.534], [4.228, 5.457, 21.798], [1.729, 4.781, 14.279], [1.51, 1.962, 21.99], [7.088, 7.213, 23.798], [3.981, 9.211, 18.567], [10.454, 7.653, 15.985], [4.516, 5.434, 19.781], [7.837, 8.261, 19.366], [6.08, 5.495, 18.004], [7.514, 4.458, 11.57], [4.854, 6.0, 15.66], [4.679, 1.44, 16.369], [10.425, 4.537, 14.914], [5.922, 1.981, 14.921], [1.019, 9.258, 15.708], [6.065, 8.063, 17.386], [10.02, 2.336, 17.486], [0.958, 4.489, 17.393], [4.437, 7.063, 17.138], [1.476, 2.611, 16.77], [7.027, 5.747, 12.892], [2.678, 3.262, 15.217], [2.672, 8.592, 14.243], [5.6, 8.871, 10.952], [2.679, 5.52, 19.192], [7.929, 5.709, 16.165], [2.319, 1.311, 13.799]]}, "run_times": ["melt and quench of 2 cells with the learned potential PET-MAD, 64 runs (166 atoms): 2,055 to 4,814 s each on 4 vCPUs (AMD EPYC, Intel Xeon).", "r²SCAN relaxation, 128 runs (166 atoms): 116 to 928 s each on 16 vCPUs (AMD EPYC, Intel Xeon).", "HSE06 single point, 4 runs (166 atoms): 445 to 542 s each on 16 vCPUs (AMD EPYC)."]}